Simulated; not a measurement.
{"series": "Guests making the same hops into vacancies of amorphous Hf₄₁Si₁₁N₄₈, in which only the guest changes", "guest": "K", "host": "amorphous Hf₄₁Si₁₁N₄₈", "what": "One K atom on a site of Hf, hopping into a vacancy of that site's element beside it. A real glass needn't diffuse by vacancies, which can close up, above all when it's warm.", "method": "Plane-wave PAW DFT in our DFT code, in neutral cells at the host's own lattice, with a Gaussian smearing of 0.1 eV and no vibrational terms. r²SCAN relaxed the atoms to about 0.025 eV/Å, and ran climbing-image elastic bands to 0.06, at the one k-point (¼, ¼, ¼) and without the program's default test that a top has only one unstable direction. Its energies are single points with a search for lower electronic states, on a shifted 2×2×2 mesh, with a smooth cutoff centred on 510 eV, and are extrapolated to no smearing. PBEsol and RPBE have the same structures, scaled to the host's volume in that functional, with no relaxation or search of their own, so a very low barrier can come out negative. They start from r²SCAN's state, or for a foreign guest from V to Ni afresh, with a moment on it.", "search": "The learned potential PET-MAD-S 1.6 tried 24 random vacancies, each with up to three of its nearest like atoms. 21 stayed open at both ends of a hop with a barrier, and each took its easiest such hop. r²SCAN ran 12 of them for the host's own atom, and these are among those that it confirmed. So they aren't a fair sample of all its sites, and probably favour that atom over a guest. A guest starts from that atom's band. The potential also relaxed three bowed paths for it, and r²SCAN ran the lowest that went another way, if that was about as low. Other neighbours' hops, and the vacancy's way back round the guest, weren't tried.", "definitions": "The substitution energy is that of exchanging a host atom for the guest, with both elements as reservoirs. It and the binding count from any lower state to which the host relaxed once its atom was put back (host_settled_by_eV). A vacancy's formation energy is against its own element too. The binding is positive where the guest makes the vacancy cheaper to form. The barrier is the path's top over its start. The activation over the host's own atom is the guest's barrier, less that atom's on the same hop and less the binding. An element's reference is its crystal, relaxed in each functional: body-centred cubic K; hexagonal close-packed Hf. A rate is (kT/h) exp(−barrier/kT), with that prefactor assumed, for a guest that is already at the start. It ignores the hop back, and so is no rate of diffusion. Neighbours lie within 0.45 Å of the sum of the two covalent radii. Charges and volumes are Bader's, and are null where the program warned of unstable basins at or beside the guest, and for Be, whose charges proved erratic. Moments are Hirshfeld's, and in a host that is otherwise no magnet a small one on the cell alone may be an artefact. atoms_near lists those within 3.6 Å of the guest, by their x, y and z from it in Å. band is at the one k-point, and gives each image's distance of the guest from its start in Å, and its energy in eV. Of the other bands, an unfinished one was usually stopped as too high, so its top is no saddle, and one to no well ends under 0.05 eV below its top. band's_warnings are the program's own codes. estimated_change_at_a_relaxed_volume_eV comes from the pressures and the bulk modulus, and isn't included in any value.", "lab_check": "This sort of host hasn't been checked. In metallic glasses, changes between guests in the main method's mean activation over the host's own atom missed those in measured activation energies of diffusion by 105% of their size.", "known_errors": "Sites differ, and one guest's barriers in one host scatter by a median 60% of their mean. A missed path leaves a barrier too high. Twice as many bowed paths from another seed moved 48 barriers by a mean of 0.000 eV (0.0% of their mean size). Going from the one k-point to the mesh moved 1309 barriers of voids and vacancies by a mean of 0.05 eV (5% of their mean size), and a 3×3×3 mesh then moved 16 voids' barriers by a mean of 0.02 eV (1% of their mean size). VASP's r²SCAN, on the same structures, differed from 23 barriers by a mean of 0.005 eV (0.5% of their mean size). The test of a top's order left 13 voids' barriers unchanged, 12 of them in metallic glasses. Three more, in trial cells of nitrides, gave no comparison, as the repeat found a lower start. No larger cell was tried.", "the_host": {"cells": "3 periodic cells with no surface, chosen from four or five for a low energy and no strong Bragg peak, though so small a cell can be partly ordered or demixed. Learned potentials quenched them from the melt (NEP89, under 1 GPa, at about 600 K/ps; PET-MAD-S 1.6 at about 300 K/ps), with springs to keep hot anions from pairing. The learned PET-MAD-S 1.6 annealed each briefly and kept whichever of 430 or more local disturbances, swaps of unlike atoms among them, lowered it, and r²SCAN relaxed it to about zero stress. Such a glass can still settle further, and a deposited film can be more porous, less pure or crystalline.", "atoms_in_a_cell": {"Hf": 46, "N": 54, "Si": 12}, "in_r²SCAN_without_spin": {"density_g_cm3": 9.89, "one_cell's_rough_bulk_modulus_GPa": 170, "states_at_the_Fermi_level_per_eV_and_atom": 0.15, "mean_Bader_charges_e": {"Hf": 2.19, "N": -1.85, "Si": -0.09}}}, "over_the_hops": {"on_Hf_sites": {"substitution_energy_eV": {"count": 4, "mean": {"r²SCAN": 3.34, "PBEsol": 3.58, "RPBE": 3.37}, "r²SCAN's_range": [2.22, 4.19], "r²SCAN's_standard_error": 0.45, "methods'_agreement_beyond_0.05_eV": {"on_each_member's_sign": {"agree": 4, "disagree": 0}, "on_each_pair's_order": {"agree": 6, "disagree": 0}}}, "binding_to_the_vacancy_eV": {"count": 4, "mean": {"r²SCAN": 0.38, "PBEsol": 0.42, "RPBE": 0.4}, "r²SCAN's_range": [-0.77, 1.65], "r²SCAN's_standard_error": 0.55, "methods'_agreement_beyond_0.05_eV": {"on_each_member's_sign": {"agree": 4, "disagree": 0}, "on_each_pair's_order": {"agree": 6, "disagree": 0}}}, "barrier_eV": {"count": 2, "mean": {"r²SCAN": 0.13, "PBEsol": 0.11, "RPBE": 0.08}, "r²SCAN's_range": [0.11, 0.14], "r²SCAN's_standard_error": 0.01, "methods'_agreement_beyond_0.05_eV": {"on_each_member's_sign": {"agree": 2, "disagree": 0}, "on_each_pair's_order": {"agree": 0, "disagree": 0, "too_close_to_tell": 1}}}, "activation_over_the_host's_own_atom_eV": {"count": 2, "mean": {"r²SCAN": -1.7, "PBEsol": -1.77, "RPBE": -1.52}, "r²SCAN's_range": [-1.96, -1.44], "r²SCAN's_standard_error": 0.26, "methods'_agreement_beyond_0.05_eV": {"on_each_member's_sign": {"agree": 2, "disagree": 0}, "on_each_pair's_order": {"agree": 1, "disagree": 0}}}}}, "hops": [{"hop": 1, "cell": 1, "between_sites_of": "Hf", "no_barrier": "From both sites the guest relaxed to within 1 Å of one place, so it makes no hop between them.", "substitution_energy_eV": {"r²SCAN": 4.19, "PBEsol": 4.51, "RPBE": 4.19}, "binding_to_the_vacancy_eV": {"r²SCAN": 1.65, "PBEsol": 1.79, "RPBE": 1.65}, "barrier_of_the_host's_own_atom_eV": {"r²SCAN": 1.19, "PBEsol": 1.19, "RPBE": 1.15}, "vacancy's_formation_energy_with_no_guest_eV": {"r²SCAN": 2.81, "PBEsol": 3.36, "RPBE": 2.31}, "in_r²SCAN": {"with_no_vacancy": {"distance_from_the_site_Å": 0.2, "neighbours": {"Hf": {"count": 9, "shortest_Å": 2.93, "mean_Å": 3.45}, "N": {"count": 5, "shortest_Å": 2.49, "mean_Å": 2.55}, "Si": {"count": 3, "shortest_Å": 2.71, "mean_Å": 2.92}}, "charge_e": 0.66, "volume_Å³": 13.6, "moment_μB": 0.0}, "at_the_start": {"neighbours": {"Hf": {"count": 11, "shortest_Å": 3.3, "mean_Å": 3.75}, "N": {"count": 6, "shortest_Å": 2.5, "mean_Å": 2.7}, "Si": {"count": 3, "shortest_Å": 3.06, "mean_Å": 3.17}}, "charge_e": 0.76, "volume_Å³": 16.0, "moment_μB": 0.0, "atoms_near": "N 0.86 -2.21 -0.80; N -1.27 0.85 -2.12; N -0.12 2.72 -0.16; N 0.45 -1.12 2.45; N 2.76 -0.26 0.34; N -1.68 1.28 1.92; Si -1.30 2.39 -1.40; Si -2.80 -1.47 0.14; Si 0.11 -3.27 0.33; Hf 2.32 -0.04 2.36; Hf -0.66 0.26 3.43; Hf -0.36 2.93 1.92; N 1.01 1.64 3.01"}}}, {"hop": 2, "cell": 1, "between_sites_of": "Hf", "no_barrier": "From both sites the guest relaxed to within 1 Å of one place, so it makes no hop between them.", "substitution_energy_eV": {"r²SCAN": 2.22, "PBEsol": 2.38, "RPBE": 2.4}, "binding_to_the_vacancy_eV": {"r²SCAN": 0.88, "PBEsol": 0.67, "RPBE": 0.82}, "barrier_of_the_host's_own_atom_eV": {"r²SCAN": 1.35, "PBEsol": 1.35, "RPBE": 1.36}, "vacancy's_formation_energy_with_no_guest_eV": {"r²SCAN": 2.23, "PBEsol": 2.63, "RPBE": 1.91}, "in_r²SCAN": {"with_no_vacancy": {"distance_from_the_site_Å": 0.5, "neighbours": {"Hf": {"count": 9, "shortest_Å": 3.16, "mean_Å": 3.37}, "N": {"count": 5, "shortest_Å": 2.55, "mean_Å": 2.79}, "Si": {"count": 2, "shortest_Å": 3.25, "mean_Å": 3.33}}, "charge_e": 0.69, "volume_Å³": 16.6, "moment_μB": 0.0}, "at_the_start": {"neighbours": {"Hf": {"count": 9, "shortest_Å": 3.03, "mean_Å": 3.55}, "N": {"count": 5, "shortest_Å": 2.6, "mean_Å": 2.82}, "Si": {"count": 2, "shortest_Å": 3.29, "mean_Å": 3.35}}, "charge_e": 0.73, "volume_Å³": 17.2, "moment_μB": 0.0, "atoms_near": "N 2.59 0.23 -0.09; N -2.60 -0.45 -0.29; N -0.49 -0.75 2.67; N -1.48 1.40 -2.11; Hf 2.39 -1.77 -0.57; Hf -2.36 -0.42 1.90; N 1.09 2.38 -1.70; Si -1.51 2.64 1.25; Hf 2.14 2.46 0.46; N 1.76 -2.43 1.49; Si 1.33 -1.12 -2.95; Hf -3.04 1.60 -0.65"}}}, {"hop": 3, "cell": 2, "between_sites_of": "Hf", "doubts": ["Some of these results are doubtful; see the notes after them."], "barrier_eV": {"r²SCAN": 0.11, "PBEsol": 0.1, "RPBE": 0.08}, "end_over_start_eV": {"r²SCAN": -0.2, "PBEsol": -0.22, "RPBE": -0.12}, "substitution_energy_eV": {"r²SCAN": 3.01, "PBEsol": 3.28, "RPBE": 2.99}, "binding_to_the_vacancy_eV": {"r²SCAN": -0.77, "PBEsol": -0.49, "RPBE": -0.68}, "activation_over_the_host's_own_atom_eV": {"r²SCAN": -1.96, "PBEsol": -2.14, "RPBE": -1.79}, "barrier_of_the_host's_own_atom_eV": {"r²SCAN": 2.84, "PBEsol": 2.73, "RPBE": 2.54}, "log10_of_the_hop's_rate_per_s": {"100 °C": {"r²SCAN": 11.4, "PBEsol": 11.6, "RPBE": 11.9, "spread": 0.5}, "400 °C": {"r²SCAN": 12.3, "PBEsol": 12.4, "RPBE": 12.6, "spread": 0.3}}, "in_r²SCAN": {"with_no_vacancy": {"distance_from_the_site_Å": 0.5, "neighbours": {"Hf": {"count": 9, "shortest_Å": 3.19, "mean_Å": 3.53}, "N": {"count": 5, "shortest_Å": 2.37, "mean_Å": 2.65}, "Si": {"count": 2, "shortest_Å": 3.16, "mean_Å": 3.19}}, "charge_e": 0.71, "volume_Å³": 15.6, "moment_μB": 0.0}, "at_the_start": {"neighbours": {"Hf": {"count": 7, "shortest_Å": 3.28, "mean_Å": 3.63}, "N": {"count": 5, "shortest_Å": 2.74, "mean_Å": 2.88}, "Si": {"count": 2, "shortest_Å": 3.24, "mean_Å": 3.36}}, "charge_e": 0.78, "volume_Å³": 19.4, "moment_μB": 0.0, "atoms_near": "N 1.02 -2.32 1.03; N -2.53 0.30 1.07; N 1.12 1.91 -1.76; N -1.46 -2.52 -0.74; N 2.70 -0.81 -1.15; Si 1.85 1.57 2.14; Hf 1.84 0.30 -2.70; Hf -2.72 -1.71 0.65; Si 0.64 -0.17 3.42; Hf 1.95 2.95 -0.35"}, "at_the_top": {"neighbours": {"Hf": {"count": 7, "shortest_Å": 3.36, "mean_Å": 3.73}, "N": {"count": 2, "shortest_Å": 2.59, "mean_Å": 2.62}, "Si": {"count": 1, "shortest_Å": 3.28, "mean_Å": 3.28}}, "charge_e": 0.79, "volume_Å³": 20.5, "moment_μB": 0.0, "atoms_near": "N -2.19 -0.33 1.34; N 1.60 1.34 -1.64; Si 2.25 0.89 2.22; N -1.03 -3.14 -0.59; N -2.56 1.72 -1.33; Hf -2.28 -2.33 0.81; Hf 2.42 2.36 -0.21; Hf 2.28 -0.31 -2.54; N 1.44 -2.93 1.18; Hf -1.63 -0.17 3.20"}, "moving_most_across_the_top": "the guest", "at_the_end": {"neighbours": {"Hf": {"count": 10, "shortest_Å": 3.21, "mean_Å": 3.77}, "N": {"count": 5, "shortest_Å": 2.53, "mean_Å": 2.73}, "Si": {"count": 2, "shortest_Å": 3.4, "mean_Å": 3.45}}, "charge_e": 0.78, "volume_Å³": 18.7, "moment_μB": 0.0, "cell's_moment_μB": 0.6}, "jump_Å": 1.93, "neighbours_left_behind": 7, "other_atoms_that_moved_over_1_Å": [], "band": [[0.0, 0.0], [0.4, 0.06], [0.6, 0.09], [0.8, 0.11], [1.0, 0.09], [1.2, 0.04], [1.5, -0.08], [1.8, -0.18], [1.9, -0.2]], "other_bands'_tops_eV": ["0.16"], "moved_with_spin": false, "rise_in_the_cell's_pressure_from_start_to_top_GPa": 0.03, "estimated_change_at_a_relaxed_volume_eV": {"barrier": -0.01}}, "notes_on_the_results": {"doubts": ["At the start, a host atom lies over 1 Å from its place in the hop of the host's own atom."]}}, {"hop": 4, "cell": 3, "between_sites_of": "Hf", "barrier_eV": {"r²SCAN": 0.14, "PBEsol": 0.13, "RPBE": 0.08}, "end_over_start_eV": {"r²SCAN": -0.16, "PBEsol": -0.1, "RPBE": -0.24}, "substitution_energy_eV": {"r²SCAN": 3.95, "PBEsol": 4.16, "RPBE": 3.88}, "binding_to_the_vacancy_eV": {"r²SCAN": -0.25, "PBEsol": -0.29, "RPBE": -0.21}, "activation_over_the_host's_own_atom_eV": {"r²SCAN": -1.44, "PBEsol": -1.39, "RPBE": -1.26}, "barrier_of_the_host's_own_atom_eV": {"r²SCAN": 1.84, "PBEsol": 1.82, "RPBE": 1.55}, "vacancy's_formation_energy_with_no_guest_eV": {"r²SCAN": 2.15, "PBEsol": 2.54, "RPBE": 1.77}, "log10_of_the_hop's_rate_per_s": {"100 °C": {"r²SCAN": 11.0, "PBEsol": 11.1, "RPBE": 11.8, "spread": 0.8}, "400 °C": {"r²SCAN": 12.1, "PBEsol": 12.1, "RPBE": 12.5, "spread": 0.4}}, "in_r²SCAN": {"with_no_vacancy": {"distance_from_the_site_Å": 0.3, "neighbours": {"Hf": {"count": 10, "shortest_Å": 3.09, "mean_Å": 3.29}, "N": {"count": 7, "shortest_Å": 2.41, "mean_Å": 2.6}}, "charge_e": 0.68, "volume_Å³": 13.8, "moment_μB": 0.0, "cell's_moment_μB": 0.3}, "at_the_start": {"neighbours": {"Hf": {"count": 10, "shortest_Å": 3.04, "mean_Å": 3.46}, "N": {"count": 7, "shortest_Å": 2.43, "mean_Å": 2.68}}, "charge_e": 0.72, "volume_Å³": 15.3, "moment_μB": 0.0, "cell's_moment_μB": 0.8, "atoms_near": "N 1.13 -1.90 -1.01; N 0.37 0.75 -2.48; N 0.11 1.90 1.82; N -2.48 0.78 -0.48; N -0.56 -1.45 2.26; N 2.11 -0.57 1.67; N -1.62 -2.37 -0.48; Hf 0.70 0.16 2.96; Hf -1.75 2.27 1.08; Hf 2.11 -0.57 -2.35; Hf 2.43 -2.19 0.50; Hf -1.84 0.96 -2.59; Hf -3.19 -1.18 -0.81"}, "at_the_top": {"neighbours": {"Hf": {"count": 9, "shortest_Å": 3.03, "mean_Å": 3.53}, "N": {"count": 5, "shortest_Å": 2.44, "mean_Å": 2.63}}, "charge_e": 0.74, "volume_Å³": 16.4, "moment_μB": 0.0, "cell's_moment_μB": 0.8, "atoms_near": "N -0.52 1.32 1.99; N 0.48 -2.36 -0.88; N -0.18 0.16 -2.55; N 1.55 -1.16 1.87; N -2.88 0.17 -0.37; Hf 1.56 -1.18 -2.31; Hf 0.08 -0.44 3.11; Hf -2.37 1.67 1.21; N -1.15 -2.03 2.36; Hf 1.78 -2.74 0.61; Hf 1.08 1.90 -2.59; Hf -2.38 0.38 -2.49"}, "moving_most_across_the_top": "the guest", "at_the_end": {"neighbours": {"Hf": {"count": 8, "shortest_Å": 3.03, "mean_Å": 3.42}, "N": {"count": 5, "shortest_Å": 2.4, "mean_Å": 2.73}, "Si": {"count": 1, "shortest_Å": 3.15, "mean_Å": 3.15}}, "charge_e": 0.73, "volume_Å³": 16.4, "moment_μB": 0.0, "cell's_moment_μB": 0.9}, "jump_Å": 2.09, "neighbours_left_behind": 9, "other_atoms_that_moved_over_1_Å": [], "band": [[0.0, 0.0], [0.3, 0.06], [0.5, 0.1], [0.8, 0.14], [1.2, 0.08], [1.6, -0.02], [1.8, -0.11], [2.1, -0.15]], "moved_with_spin": false, "rise_in_the_cell's_pressure_from_start_to_top_GPa": 0.07, "estimated_change_at_a_relaxed_volume_eV": {"barrier": 0.0}}, "notes_on_the_results": {"doubts": ["At the end, a host atom lies over 1 Å from its place in the hop of the host's own atom."]}}], "run_times": ["r²SCAN relaxations and elastic bands in our DFT code, for a hop into a vacancy, 3 runs (111 atoms): 30 to 61 s each on one H200.", "searches for lower electronic states, and single points in r²SCAN, PBEsol and RPBE, in our DFT code, 4 runs (111 atoms): 88 to 155 s each on one H200.", "a search for paths on the learned potential PET-MAD-S 1.6, 4 runs (111 atoms): 78 to 557 s each on 4 vCPUs (AMD EPYC, Intel Xeon).", "r²SCAN relaxations and elastic bands in our DFT code, for a hop into a vacancy, 5 runs (111 atoms): 20 to 57 s each on one H100.", "searches for lower electronic states, and single points in r²SCAN, PBEsol and RPBE, in our DFT code, 11 runs (111 to 112 atoms): 36 to 197 s each on one H100.", "r²SCAN relaxations in our DFT code, of a guest on the host's site, 4 runs (112 atoms): 227 to 548 s each on 8 vCPUs (AMD EPYC 9755).", "r²SCAN relaxation of an element's crystal in our DFT code, 2 runs (1 to 2 atoms): 8 to 15 s each on 8 vCPUs (AMD EPYC).", "PBEsol relaxation of an element's crystal in our DFT code, 2 runs (1 to 2 atoms): 7 to 10 s each on 8 vCPUs (AMD EPYC).", "RPBE relaxation of an element's crystal in our DFT code, 2 runs (1 to 2 atoms): 8 to 11 s each on 8 vCPUs (AMD EPYC)."]}